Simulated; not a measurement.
{"material": "amorphous Si₆₅B₃₅ oxynitride with 65% N", "nominal_atomic_percent": {"B": 14.72, "N": 37.66, "O": 20.28, "Si": 27.34}, "how_its_cells_were_made": "The learned potential PET-MAD-S 1.6 cooled 6 melts of about 100 atoms (starting temperature 3900 to 4300 K) at 110 to 120 K/ps, with its pressure corrected to DFT's, to 45% of their starting temperature, and then to 300 K in a few ps. VASP, in r²SCAN+rVV10 without spin, then relaxed each glass's atoms and volume at 0 K. Springs kept the hot anions from pairing. So fast a quench leaves more disorder than a real glass has, and the composition may really crystallise or unmix.", "caution": "Some of these results are doubtful; see the notes after them.", "cells": 6, "density": {"method": "The volume that VASP's r²SCAN+rVV10 gave after the learned potential's quench.", "known_error": "It was 4% from the measured density (root mean square) in 45 oxide glasses and dense films.", "g_per_cm3": 2.56}, "thermal_conductivity": {"method": "Calculated by the harmonic theory of Allen and Feldman, in r²SCAN+rVV10 without spin, by our plane-wave PAW DFT code. That relaxed each cell's atoms again at its volume, to 0.003 eV/Å, and found its force constants by perturbation theory, at 500 eV and Γ. They were interpolated to 4×4×4 wavevectors, with the long-ranged forces of the Born charges. A mode's diffusivity sums its couplings to the others by the heat flux, and we gave that sum's delta function a Gaussian's standard deviation of 1.9 to 2.1 meV, which is four spacings of the lower half of the modes. The modes have Bose–Einstein statistics, and the structure is frozen at every temperature. Anharmonicity, the long free paths of sound waves, any electrons' heat and a film's interfaces are left out.", "known_error": "It usually reads low, and it failed its check on films. For about 55 bulk oxide glasses at room temperature, it gave a median 0.8 of the measured value, and 0.65 to 1.1 for eight in ten. About a quarter of those were measured as diffusivities, which we multiplied by our own heat capacities. For 19 oxide and nitride films the median was 0.8 too, but that range was 0.5 to 1.6, and it predicted the changes between one laboratory's films no better than assuming none. In–Zn and In–Ga–Zn oxides read 0.45 to 0.75, and no oxide of Hf or Zr could be checked. Other temperatures are nearly unchecked, and the cold values can be much lower still, as Si₃N₄'s was at 100 K.", "numerical_tests": "In tests on three to fourteen oxide cells each, other k-points, a higher cutoff or HSE06 moved the value at 300 K by under 2%. Twice the atoms moved Al₂O₃'s by 2%, and SiO₂'s by −1 ± 8%. VASP's force constants, with our own sum, agreed within 3% in two cells.", "cautions": ["Some of these results are doubtful; see the notes after them."], "at_300_k_w_per_m_k": 1.06, "its_standard_error_over_the_cells": 0.04, "by_cell_at_300_k_w_per_m_k": {"1": 1.07, "2": 1.14, "3": 0.931, "4": 1.15, "5": 1.09, "6": 0.992}, "thermal_diffusivity_at_300_k_mm2_per_s": 0.561, "by_temperature_w_per_m_k": {"100 K": 0.407, "150 K": 0.637, "200 K": 0.817, "250 K": 0.956, "300 K": 1.06, "400 K": 1.21, "500 K": 1.31, "600 K": 1.37}, "notes_on_the_results": {"cautions": ["In cell 4, halving or doubling the Gaussian changes the value at 100 K by 12%."]}}, "minimum_thermal_conductivity": {"method": "Cahill and Pohl's formula, for comparison, with the speeds of sound from Voigt's averages of VASP's r²SCAN+rVV10 elastic constants. For those a learned potential proposed how the ions follow a strain.", "known_error": "For about 75 oxides and nitrides, the value at 300 K was a median 1.0 times the measured one, and 0.7 to 1.6 for eight in ten. Such cells' Young's moduli average about a fifth under the measured ones, so the speeds are probably a tenth low.", "longitudinal_and_transverse_speeds_km_per_s": [8.49, 4.87], "at_300_k_w_per_m_k": 1.5, "at_high_temperature_w_per_m_k": 2.0}, "thermodynamics": {"method": "Our harmonic sums over the same r²SCAN+rVV10 modes of our DFT code, at constant volume.", "known_error": "They weren't checked against measurements. They leave out anharmonicity, expansion, the glass transition and the configurational entropy.", "heat_capacity_j_per_g_k": {"100 K": 0.199, "150 K": 0.354, "200 K": 0.498, "250 K": 0.627, "300 K": 0.739, "400 K": 0.915, "500 K": 1.04, "600 K": 1.12}, "vibrational_entropy_at_300_k_j_per_k_and_mole_of_atoms": 10.4, "zero_point_energy_mev_per_atom": 119.0}, "vibrations": {"method": "Our sums over the same harmonic r²SCAN+rVV10 modes and Allen–Feldman diffusivities of our DFT code, with the cells pooled. A participation ratio is 1 where all atoms share a mode's energy equally.", "known_error": "They weren't checked against measurements. In four cells of various glasses, VASP's wavenumbers agreed within about 5 cm⁻¹ (root mean square). So small a cell describes the lowest band poorly, and overstates a localised mode's participation ratio.", "columns": ["per cent of the modes", "their mean diffusivity in mm²/s", "per cent of the conductivity at 300 K", "their mean participation ratio at Γ", "per cent of the infrared intensity at Γ, by the Born charges of every cell"], "by_wavenumber_per_cm": {"0 to 100": [1.9, 1.415, 9.0, 0.35, 0.1], "100 to 200": [8.2, 0.813, 21.6, 0.44, 0.2], "200 to 300": [10.6, 0.674, 21.4, 0.45, 0.7], "300 to 400": [11.3, 0.587, 17.8, 0.47, 2.2], "400 to 500": [10.8, 0.482, 12.2, 0.45, 4.5], "500 to 600": [7.6, 0.428, 6.4, 0.42, 3.6], "600 to 700": [8.5, 0.333, 4.5, 0.33, 4.6], "700 to 800": [8.1, 0.3, 3.1, 0.35, 8.4], "800 to 900": [7.0, 0.217, 1.5, 0.26, 12.9], "900 to 1000": [6.8, 0.183, 0.9, 0.19, 15.1], "1000 to 1100": [6.4, 0.193, 0.7, 0.17, 14.3], "1100 to 1200": [4.9, 0.212, 0.4, 0.16, 11.3], "1200 to 1300": [3.7, 0.233, 0.3, 0.13, 9.3], "1300 to 1400": [2.1, 0.195, 0.1, 0.09, 5.8], "1400 to 1500": [1.5, 0.131, 0.0, 0.05, 3.7], "1500 to 1600": [0.2, 0.03, 0.0, 0.03, 0.7], "1600 to 1700": [0.1, 0.07, 0.0, 0.02, 0.4], "1800 to 1900": [0.2, 0.053, 0.0, 0.02, 1.1], "1900 to 2000": [0.2, 0.044, 0.0, 0.02, 1.2]}}, "dielectric_response": {"method": "Perturbation theory in r²SCAN+rVV10 by our DFT code, on a shifted 2×2×2 mesh, with the ions' part from the harmonic modes at Γ. One soft mode can dominate that part in a cell, so these are medians over every cell.", "known_error": "These weren't themselves checked against measurements. In 356 oxide cells both constants were a median 2% above those of a method in VASP, whose static constant erred by about 25% against measured oxides. That one was 1.6 to 1.8 times too high for five of nine films with much La or Zr, and only 0.4 to 0.6 of the four highest measured constants, those of Nb₂O₅, SrTa₂O₆, LaLuO₃ and a bismuth borate.", "electronic_dielectric_constant": 3.28, "static_dielectric_constant": 6.07, "mean_born_charges_e": {"B": 2.06, "N": -2.17, "O": -1.84, "Si": 3.25}}, "notes_on_the_results": {"caution": ["In these cells, as last relaxed in r²SCAN+rVV10 by our DFT code, boron has only two neighbours within 2 Å at 7 of 88 sites. The learned potential's fast quench often leaves such atoms, which a real glass needn't have. In r²SCAN+rVV10, cells with them typically have a harmonic mode at 1,800 to 2,100 cm⁻¹, which cells without them lack."]}, "run_times": ["r²SCAN+rVV10 relaxation, perturbation theory with a field and Allen–Feldman sums in our DFT code, 6 runs (95 to 102 atoms): 321 to 378 s each on 16 vCPUs (AMD EPYC)."]}